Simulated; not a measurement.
{"formula": "ZnTi6N4", "space_group": "Cmcm", "property": "orbital make-up of the electronic states", "method": {"name": "r²SCAN, with Löwdin's projections of the states", "program": "our DFT code", "known_error": "In our tests on 61 crystals, our DFT code and VASP agreed within 0.05 eV on a centre and 1 point on a share nine times in ten, but another choice of orbitals often changes a share by 10 to 60% of itself, and typically moves a centre by 0.1 eV, or by 0.3 for an early metal's d and 0.7 for a metal's p."}, "notes": ["Our DFT code projects the states on free atoms' orbitals, made orthogonal by Löwdin's method, and our own script averages over energy, so counts and shares are approximate.", "A shell's centre is the mean energy of the middle 80% of its filled states, over all its element's atoms, and its marks are the means around their 10% and 90% points. Its count includes its share of the bonds, so a formally empty shell has one too.", "What a shell has below the lowest energy that is counted, as in the 2s bands of N, O and F, is left out, so its count can be short.", "In our tests against measurement (in arXiv:1505.05245 and arXiv:2007.11150), r²SCAN put the d states of Zn and Cd 1.6 to 3.2 eV too high.", "Energies are from the Fermi level, and states are counted down to −12 eV, or −17 for Zn 3d. A shell may have gaps between its marks, so its centre is a mean and needn't be a level. Weight in a distant band can pull a mark far out, and the centre too.", "Densities of states are of both spins, and are converged to about 5%, except beside narrow peaks and in dips. Those at the Fermi level are averaged over about 0.1 eV, so beside a steep edge they take in its tail.", "The rest of the states lies in shells that aren't named, such as most elements' outer s, or in no orbital, as between the atoms. Most metals' empty p shells aren't projected on, so their neighbours' counts and shares take in part of that weight."], "values": {"filled_shells": {"Zn 3d": {"electrons_per_atom": 9.9, "centre_eV": -7.58, "lower_mark_eV": -7.7, "upper_mark_eV": -7.4}, "Ti 3d": {"electrons_per_atom": 2.7, "centre_eV": -2.9, "lower_mark_eV": -6.3, "upper_mark_eV": -0.5}, "N 2p": {"electrons_per_atom": 4.2, "centre_eV": -5.48, "lower_mark_eV": -6.9, "upper_mark_eV": -4.2}}, "states_at_the_fermi_level_per_eV_per_atom": 0.46, "mean_states_per_eV_per_atom_in_ranges_from_the_fermi_level": {"−1.5 to 0 eV": 0.42, "−0.3 to 0 eV": 0.37, "0 to 0.3 eV": 0.49, "0 to 1.5 eV": 0.62}, "shares_at_the_fermi_level_percent": {"Ti 3d": 91, "N 2p": 4, "Zn 3d": 1, "the rest": 5}, "states_at_the_fermi_level_per_eV_per_atom_of_its_element": {"Zn 3d": 0.029, "Ti 3d": 0.77, "N 2p": 0.056}}, "structure": {"cell": {"a": 3.057, "b": 10.205, "c": 15.853}, "sites": [["Zn", "4c", 0, 0.1619, 0.25], ["Ti", "4a", 0, 0, 0], ["Ti", "4c", 0, 0.8605, 0.25], ["Ti", "8f", 0, 0.2791, 0.0792], ["Ti", "8f", 0, 0.464, 0.6474], ["N", "8f", 0, 0.0915, 0.6211], ["N", "8f", 0, 0.3619, 0.5395]], "relaxed_in": "r²SCAN", "starting_structure": "a calculated one from the Alexandria database"}, "ground_state": {"method": "r²SCAN", "program": "our DFT code", "energy_above_hull_meV_per_atom": 25, "magnetic_order": "none"}, "notes_on_the_results": {"notes": ["Within 1.5 eV of the Fermi level the density of states, per eV and atom and averaged over about 0.1 eV, is highest (0.80) at the upper end of that range. Within 1.5 eV of the Fermi level it is lowest (0.31) at the lower end of that range."]}, "run_times": {"this_property": ["Our DFT code, r²SCAN single point with density of states (22 atoms, 432 k-points, 2,420-point k-mesh for the density of states): 1.9 min on 16 vCPUs (AMD EPYC)."]}}